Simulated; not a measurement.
{"formula": "LaY2ZrO", "space_group": "P4/mmm", "property": "optical response and colour of a metal", "method": {"name": "r²SCAN", "program": "dft", "known_error": "In our tests on 21 metals, its reflectance near 633 nm missed the measured one by 4 percentage points in the median, but by 19 to 28 in copper, TiN and AuAl₂, and in an earlier test by 38 in VN."}, "notes": ["The spectrum is that of independent particles, without local fields or spin–orbit coupling. The free electrons' damping isn't calculated, but taken as 0.1 eV. The transitions between bands are smeared by 0.1 eV, and their lifetimes, which would smooth peaks and dips, are left out.", "A reflectance is a flat surface's at normal incidence, and the colour is that of its mirror reflection in daylight. They and ε are means over polarisations. The film is free-standing and has that mean ε, and the sunlight is AM1.5G. The sphere is far smaller than the wavelength, and a value for a range is a mean over photon energy.", "These are the figures of the magnetic order that is given, and can change much with that order. The plasma energy and colour can be far off if the moments are false. r²SCAN misplaces the f levels of La, so the transitions from or to them are unreliable.", "The lowest plasmon is taken as the first energy at which ε₁ rises through zero with an ε₂ under 2, or under 5 if that zero is sharp. The strongest peak of energy loss can lie far higher. Over 8 eV ε₁ often grazes zero, so the plasmon can be many eV wide, and another zero could have counted. Its energy hasn't been tested against measurement."], "caution": "The crystal's structure or ground state is in some doubt; see the notes after the results.", "values": {"unscreened_plasma_energy_of_free_electrons_eV": 3.53, "least_unscreened_plasma_energy_over_polarisations_eV": 3.42, "polarisation_of_plasmon_and_onset": "none, as they are those of the mean ε", "lowest_plasmon_eV": 8.29, "interband_onset_eV": null, "reflectance_percent": {"450 nm": 56, "550 nm": 62, "633 nm": 61, "650 nm": 62}, "permittivity_at_633_nm": {"ε1": -7.1, "ε2": 18}, "interband_ε2": {"0.5 eV": 79, "0.75 eV": 42, "1 eV": 37, "1.25 eV": 27, "1.5 eV": 27, "2 eV": 17, "3 eV": 9.6, "5 eV": 4.0}, "plasmonic_quality_−ε1/ε2_at_633_nm": 0.4, "colour_CIELAB": {"L*": 82, "a*": -2, "b*": 4, "C*": 4}, "sunlight_absorbed_by_an_opaque_piece_percent": 37, "daylight_through_a_10_nm_film_percent": 26, "width_of_hyperbolic_range_eV": 0.0, "absorption_of_a_small_sphere_in_water_um2_per_um3": {"400 to 700 nm": 20, "700 to 1350 nm": 5.0}, "mean_interband_ε2_from_800_to_2500_nm": 38}, "structure": {"cell": {"a": 4.732, "c": 5.307}, "sites": [["La", "1a", 0, 0, 0], ["Y", "2e", 0, 0.5, 0.5], ["Zr", "1c", 0.5, 0.5, 0], ["O", "1b", 0, 0, 0.5]], "relaxed_in": "r²SCAN", "starting_structure": "a calculated one from the Alexandria database"}, "ground_state": {"method": "r²SCAN", "program": "dft", "energy_above_hull_meV_per_atom": 122, "magnetic_order": "ferromagnetic", "kind_of_order_is_decided_in_this_method": false}, "notes_on_the_results": {"notes": ["The free electrons' plasma energy is 3.53 eV (3.4 across c and 3.7 along c). With the transitions between bands, the lowest plasmon lies at 8.29 eV, where the mean ε₁ rises through zero and ε₂, with the free electrons' part, is 1.9. By axis, the lowest plasmons are: none under 8 eV across c and 6.69 eV (a zero at 4.73 eV is too damped) along c.", "The mean ε₂ of the transitions between bands is already over 1 at 0.3 eV, the lowest energy that is looked at, so no onset is given. A clear window, in which it stays under 1 just above the plasmon, is looked for only where the plasmon lies under 5 eV.", "At 633 nm, depending on the polarisation, it reflects 60% across c and 63% along c, a contrast of 3 points.", "The absorption of a small sphere of it in water has no strong, clear peak between 0.5 and 5 eV, but rises to 84 μm² per μm³ by 5 eV. The sphere's plasmon needs ε₁ near −3.5 and a small ε₂.", "From 4.74 eV to 6.28 eV, ε₁ is negative for one polarisation and positive for another, and that is the widest of several such stretches. But to count as hyperbolic it has to be larger in size than ε₂ in both, and no such range is 0.05 eV wide. Within that stretch it comes nearest at 5.63 eV, where ε is −1.6 + 4.9i across c and 1.3 + 4.0i along c.", "The remaining notes are on the crystal's structure and ground state.", "DFT often gives a metal weak moments that the real one lacks, so this one's may not be real."]}, "run_times": {"this_property": ["r²SCAN single point with independent-particle optics (5 atoms, 720 k-points, 180-point k-mesh for the optics, 88 bands, k·p interpolation between the k-points, spin-polarised): 2.5 min on 4 vCPUs (Intel Xeon)."]}}